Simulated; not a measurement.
{"formula": "YWN3", "space_group": "C2/c", "property": "point defect", "of": {"defect": "Tm on Y's site", "site": ["Y", "4e", 0, 0.0893, 0.25]}, "method": {"name": "HSE06 supercell at one k-point, with the atoms held where r²SCAN left them after a search in PBEsol, and corrected for its size, with the 4f electrons of Tm held in the core, as many as Tm³⁺ has", "program": "VASP 6.6.1, with our DFT code for the band gap and the permittivities, and pydefect 0.10.1 for the correction", "known_error": "This sort of defect wasn't checked systematically, but donors' levels deeper than 0.1 eV were 0.3 eV from measured ones on average, and anion vacancies' 0.5 eV; any level at which the 4f shell of Tm gains or loses an electron is missing, and so is any charge that needs one; it binds localised holes less deeply than our study in r²SCAN, by up to 2 eV in the widest gaps."}, "notes": ["The 4f electrons of Tm are held in the core, so any band edge, level or trapping that they would bring is left out.", "An electron that might trap itself beside it wasn't sought. Only the nearest neighbours are listed, so longer bonds may be left out.", "The remaining notes are on the crystal's structure and ground state.", "The gap in r²SCAN is typically 20 to 30% too narrow, by our tests."], "caution": "Some of these results are doubtful; see the notes after them.", "values": {"host_band_gap_eV": 3.38, "stable_charges": null, "transition_levels": [{"charges": "+1/0", "above_valence_band_eV": null, "below_conduction_band_eV": null}]}, "structure": {"cell": {"a": 10.997, "b": 9.484, "c": 6.237, "beta": 111.24}, "sites": [["Y", "4e", 0, 0.0893, 0.25], ["Y", "4e", 0, 0.7059, 0.25], ["W", "8f", 0.2091, 0.4093, 0.2321], ["N", "8f", 0.1112, 0.1097, 0.6535], ["N", "8f", 0.133, 0.2417, 0.154], ["N", "8f", 0.143, 0.5011, 0.4436]], "relaxed_in": "r²SCAN", "starting_structure": "a calculated one from the Materials Project"}, "ground_state": {"method": "r²SCAN", "program": "our DFT code", "energy_above_hull_meV_per_atom": 14, "magnetic_order": "none"}, "notes_on_the_results": {"notes": ["Charges from +4 to −2 were calculated, in a supercell of 60 atoms whose images lie 9.5 Å apart. There, at one mean-value k-point, away from Γ, VASP relaxed 24 defect structures with PBEsol, and then, with r²SCAN, the best at each charge that the defect held. A relaxation stops, often at its first step in the second functional, once it is predicted to gain under 4 meV more in the first or 8 meV in the second, and that gain is counted. One that runs out of steps may have up to 50 meV left. The size correction (after Kumagai and Oba) uses a static permittivity of 13.3 to 17.0 by axis. Of two sites it is on the one that is lowest at a charge of 0, by 0.17 eV in PBEsol. Its other charges were started only there, and on another site its levels may differ.", "VASP then ran HSE06 on three of the defect's structures and on the perfect cell, with the atoms held. Those are the states that were stable in r²SCAN or might become so, and the hybrid hasn't tested any other charge. The valence-band top is the perfect cell's highest level, moved by r²SCAN's step from its k-point to the true top, and the gap of 3.4 eV is HSE06's by our DFT code. These values leave out spin–orbit coupling, which narrows the ground state's gap by 0.02 eV.", "A carrier is widely spread in the hybrid. In so small a cell its exchange with itself and the size correction then make its level too deep, so that isn't settled.", "As the Fermi level rises through the gap, the defect's charge seems to go from +1 to 0. (+1/0) isn't settled, and came out 0.00 eV above the valence-band top and 3.37 eV below the conduction-band bottom. No negative state was found to be stable in the gap.", "Counting from the valence-band top, the study from r²SCAN's energies, in the same gap, has (+1/0) at 0.01 eV. That study's energy at a charge of +1 isn't plain r²SCAN's, whose self-interaction tends to spread a carrier. The trapped hole's energy is taken from its orbital, as calculated in the same structure without that carrier.", "At a charge of 0, it has 6 N at 2.26 to 2.41 Å, where Y had 6 N at 2.28 to 2.44 Å. At a charge of +1, with one unpaired electron and 63% of the atoms' spin on two N, it has 6 N at 2.24 to 2.40 Å, where Y had 6 N at 2.28 to 2.44 Å.", "At a charge of +1, HSE06 leaves a force of 0.8 eV/Å, net of any in the perfect cell, on an atom, so that state might gain up to some tenths of an eV by relaxing. At a charge of +1 a carrier has a wide orbital, which in so small a cell gains up to 0.14 eV too much by exchange with itself, so it may be bound that much less.", "HSE06 often makes so wide a gap too narrow, by a few tenths of an eV or, in the widest, by over 2 eV, so levels may lie further from one edge or both than is given, and one just inside the true gap may be missed.", "The remaining notes are on the crystal's structure and ground state.", "The crystal lies 14 meV per atom above another structure of this formula, one from our own calculations in space group Pnma."]}, "run_times": {"this_property": ["Our DFT code, r²SCAN single point (20 atoms, 36 k-points): 11 s on 4 vCPUs (Intel Xeon 6975P-C).", "Our DFT code, HSE06 single point with band energies (20 atoms, 36 k-points, bands at 7 k-points): 3.3 min on 16 vCPUs (AMD EPYC).", "Our DFT code, r²SCAN single point with band energies (20 atoms, 75 k-points, bands at 4 k-points): 19 s on 4 vCPUs (Intel Xeon Platinum 8488C).", "Our DFT code, r²SCAN DFPT Γ-point phonons, permittivity and Born charges with their ground state (20 atoms, 48 k-points, further k-points of its own for the field's response): 5 s on one H100 GPU.", "pydefect, finite-size charge corrections, 29 runs: 2 to 4 s each on 4 vCPUs (AMD EPYC), summing to 74 s.", "Its runs, timed or not, include those on the perfect crystal, and the semilocal search for the defect's structures."]}}